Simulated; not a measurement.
{"formula": "AuCl3", "space_group": "P2_1/c", "property": "relaxed structure and ground state", "method": {"name": "HSEsol", "program": "dft", "in_general": "The crystal is relaxed with density functional theory in a plane-wave PAW code, using HSEsol, a hybrid of PBEsol with a quarter of exact exchange at short range, with spin. DFT starts from a learned potential's guess (PET-MAD or PET-OMat) where that lies near the starting structure, and from the starting structure too where the guess goes far. A few collinear magnetic orders are tried wherever a moment survives, and the relaxation keeps the starting symmetry unless such an order lowers it. All this is at 0 K, for perfectly ordered crystals, without zero-point energy, spin–orbit coupling, a Hubbard U or long-range dispersion forces. Here r²SCAN relaxes each crystal first and searches its magnetic orders. HSEsol then relaxes it again on a coarser k-mesh, and its energy is corrected to the usual mesh by the change that r²SCAN shows between the two. In HSE06, where we tested it, that leaves an error of about 2 meV per atom in an insulator, and up to 20 in a metal. Where both functionals give a crystal no moments and a gap of over 0.15 eV, and r²SCAN shows that the coarser mesh displaces its structure, that is corrected in the same way.", "caveats": ["HSEsol keeps HSE06's screening length, which HSE06's authors chose partly by its agreement with 13 solids' measured band gaps, and this crystal may have been among them."]}, "structure": {"cell": {"a": 6.828, "b": 11.162, "c": 6.624, "beta": 114.85}, "sites": [["Au", "4e", 0.0478, 0.0853, 0.2301], ["Cl", "4e", 0.1597, 0.6583, 0.1119], ["Cl", "4e", 0.2484, 0.0043, 0.054], ["Cl", "4e", 0.3403, 0.1669, 0.4972]], "relaxed_in": "HSEsol", "starting_structure": "a measured one from the Crystallography Open Database", "before_relaxation": {"space_group": "P2_1/c", "cell": {"a": 6.57, "b": 11.04, "c": 6.44, "beta": 113.3}, "sites": [["Au", "4e", 0.0415, 0.0868, 0.2337], ["Cl", "4e", 0.18, 0.662, 0.105], ["Cl", "4e", 0.258, 0.003, 0.059], ["Cl", "4e", 0.335, 0.169, 0.509]]}}, "values": {"volume_Å3_per_atom": 28.63, "density_g_per_cm3": 4.4, "formation_energy_eV_per_atom": -0.313, "band_gap_eV": 2.64, "least_direct_gap_eV": 2.75, "magnetic_order": "none"}, "measured": ["Measured at an unlisted temperature: a = 6.570 Å, b = 11.040 Å, c = 6.440 Å and β = 113.30° (Clark et al., Acta Crystallographica, 1958; COD 2310075). The relaxed volume is 6.8% larger. In the measured cell, the relaxed fractional coordinates put every atom within 0.17 Å of its measured place."], "notes_on_the_results": {"notes": ["Relaxed AuCl₃: space group P2_1/c, 16 atoms in the primitive cell, 28.63 Å³ per atom, 4.40 g/cm³", "Neighbours: Au has 4 Cl at 2.23 to 2.33 Å [AuCl₄ square, angles 86 to 92°]. Cl1 has 1 Au at 2.24 Å. Cl2 has 2 Au at 2.32 and 2.33 Å (94° apart). Cl3 has 1 Au at 2.23 Å. The shortest Au–Au distance is 3.42 Å.", "The strongest bonds, judged by their lengths, form separate Au₂Cl₆ groups, and the shortest contact between those is Au–Cl at 3.55 Å.", "DFT ends in this structure both from the starting structure and from a learned potential's guess. Those two relaxations were in r²SCAN, from whose result HSEsol went on.", "Formation energy: −0.313 eV per atom, from fcc Au (space group Fm-3m) and Cl₂ molecules.", "Magnetism: no moments.", "r²SCAN had relaxed the crystal to 28.00 Å³ per atom.", "Band gap (HSEsol): 2.64 eV, indirect, from Γ to a point near k = (0.55, 0, −0.45). The least direct gap is 2.75 eV, at the zone-boundary point k = (0.5, 0, 0). On this structure r²SCAN's gap is 1.66 eV, from the zone-boundary point k = (0.5, 0, 0) to a point near k = (0.55, 0, −0.45), and its least direct gap is 1.75 eV. Here k is in the reciprocal axes of the conventional cell."]}, "run_times": {"this_calculation": ["r²SCAN single point, 3 runs (16 atoms): from 8 s (12 k-points) to 17 s (24 k-points, spin-polarised) on 4 vCPUs (AMD EPYC), summing to 41 s.", "r²SCAN single point (16 atoms, 90 k-points): 26 s on 16 vCPUs (Intel Xeon).", "r²SCAN relaxation, 4 runs (16 atoms): from 5 s (18 k-points, 4 steps) to 41 s (90 k-points, 2 steps) on 16 vCPUs, summing to 67 s.", "HSEsol relaxation (16 atoms, 12 k-points, 8 steps): 5.7 min on 16 vCPUs (AMD EPYC).", "r²SCAN single point with band energies (16 atoms, 20 k-points, bands at 84 k-points): 10 s on 16 vCPUs (AMD EPYC).", "r²SCAN single point with band energies (16 atoms, 20 k-points, bands at 16 k-points): 13 s on 4 vCPUs (AMD EPYC).", "HSEsol single point with band energies (16 atoms, 20 k-points, bands at 2 k-points): 1.9 min on 16 vCPUs (AMD EPYC).", "Together these used 2.5 vCPU-hours."]}}